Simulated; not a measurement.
{"formula": "Ti2V2Ga3", "space_group": "Cmmm", "property": "optical response and colour of a metal", "method": {"name": "r²SCAN", "program": "dft", "known_error": "In our tests on 21 metals, its reflectance near 633 nm missed the measured one by 4 percentage points in the median, but by 19 to 28 in copper, TiN and AuAl₂, and in an earlier test by 38 in VN."}, "notes": ["The spectrum is that of independent particles, without local fields or spin–orbit coupling. The free electrons' damping isn't calculated, but taken as 0.1 eV. The transitions between bands are smeared by 0.1 eV, and their lifetimes, which would smooth peaks and dips, are left out.", "A reflectance is a flat surface's at normal incidence, and the colour is that of its mirror reflection in daylight. They and ε are means over polarisations. The film is free-standing and has that mean ε, and the sunlight is AM1.5G. The sphere is far smaller than the wavelength, and a value for a range is a mean over photon energy.", "These are the figures of the magnetic order that is given, and can change much with that order. The plasma energy and colour can be far off if the moments are false.", "The lowest plasmon is taken as the first energy at which ε₁ rises through zero with an ε₂ under 2, or under 5 if that zero is sharp. The strongest peak of energy loss can lie far higher. Over 8 eV ε₁ often grazes zero, so the plasmon can be many eV wide, and another zero could have counted. Its energy hasn't been tested against measurement."], "caution": "The crystal's structure or ground state is in some doubt; see the notes after the results.", "structure": {"cell": {"a": 4.158, "b": 18.566, "c": 2.661}, "sites": [["Ti", "4i", 0, 0.0733, 0], ["V", "4i", 0, 0.2139, 0], ["Ga", "2c", 0.5, 0, 0.5], ["Ga", "4j", 0, 0.3457, 0.5]], "relaxed_in": "r²SCAN", "starting_structure": "a calculated one from the Alexandria database"}, "values": {"unscreened_plasma_energy_of_free_electrons_eV": 3.87, "least_unscreened_plasma_energy_over_polarisations_eV": 2.98, "polarisation_of_plasmon_and_onset": "along c", "lowest_plasmon_eV": 16.35, "interband_onset_eV": null, "reflectance_percent": {"450 nm": 47, "550 nm": 56, "633 nm": 56, "650 nm": 56}, "permittivity_at_633_nm": {"ε1": 2.3, "ε2": 24}, "interband_ε2": {"0.5 eV": 67, "0.75 eV": 39, "1 eV": 32, "1.25 eV": 28, "1.5 eV": 27, "2 eV": 24, "3 eV": 15, "5 eV": 12}, "colour_CIELAB": {"L*": 79, "a*": -1, "b*": 7, "C*": 7}, "sunlight_absorbed_by_an_opaque_piece_percent": 43, "daylight_through_a_10_nm_film_percent": 21, "width_of_hyperbolic_range_eV": 0.0, "absorption_of_a_small_sphere_in_water_um2_per_um3": {"400 to 700 nm": 14, "700 to 1350 nm": 5.0}, "mean_interband_ε2_from_800_to_2500_nm": 35}, "ground_state": {"method": "r²SCAN", "program": "dft", "energy_above_hull_meV_per_atom": 96, "magnetic_order": "ferromagnetic", "kind_of_order_is_decided_in_this_method": false}, "notes_on_the_results": {"notes": ["The free electrons' plasma energy is 3.87 eV (3.7 along a, 3.0 along b and 4.7 along c). The plasmon is given for light polarised along c, where the crystal conducts best. That polarisation's ε₁ first rises through zero at 1.27 eV, but with an ε₂ of 23 that is too damped to count as a plasmon. The lowest zero that is sharp, or has little loss, is the plasmon at 16.35 eV.", "For light polarised along c, the ε₂ of the transitions between bands is already over 1 at 0.3 eV, the lowest energy that is looked at, so no onset is given. A clear window, in which it stays under 1 just above the plasmon, is looked for only where the plasmon lies under 5 eV.", "At 633 nm, by axis, ε is −1.9 + 22i along a, −2.1 + 22i along b and 11 + 27i along c. Depending on the polarisation, it reflects 57% along a, 57% along b and 54% along c, a contrast of 2 points by the unrounded values.", "The absorption of a small sphere of it in water has no strong, clear peak between 0.5 and 5 eV, but rises to 41 μm² per μm³ by 5 eV. The sphere's plasmon needs ε₁ near −3.5 and a small ε₂.", "From 3.64 eV to 4.99 eV, ε₁ is negative for one polarisation and positive for another, and that is the widest of several such stretches. But to count as hyperbolic it has to be larger in size than ε₂ in both, and no such range is 0.05 eV wide. Within that stretch it comes nearest at 4.20 eV, where ε is 1.9 + 11i along a, −3.9 + 14i along b and 1.1 + 12i along c.", "The remaining notes are on the crystal's structure and ground state.", "The magnetic order is undecided, since the lowest states are too close to rank with confidence. DFT often gives a metal weak moments that the real one lacks, so this one's may not be real."]}, "run_times": {"this_property": ["r²SCAN single point with independent-particle optics (7 atoms, 864 k-points, 216-point k-mesh for the optics, 98 bands, k·p interpolation between the k-points, spin-polarised): 55 s on 16 vCPUs (AMD EPYC)."]}}